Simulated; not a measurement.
{"formula": "Sb2Se3", "space_group": "Pnma", "property": "sound speeds, the Debye temperature, and rough estimates of the thermal conductivity", "method": {"name": "Christoffel's equation for sound, starting from the crystal as relaxed in rVV10", "program": "VASP 6.6.1", "run_in": "rVV10", "by_quantity": ["Debye temperature, longitudinal speed of sound, transverse speed of sound: rVV10, from the elastic constants"], "in_general": "The elastic constants, from strained cells in the ground state's own method, give the speeds and the Debye temperature. Cahill's model gives the conductivity of a glass, and Slack's formula a rough one for the crystal, with no scattering calculated and the anharmonicity guessed from Poisson's ratio. In our test on 51 measured crystals, with r²SCAN's elastic constants, Slack's was typically off by a factor of 2.6, either way. The ground state's own program gives the stresses. Our own scripts fit the elastic constants to them, and apply the published formulas."}, "notes": ["Its strongest bonds join up in one direction at most, so the forces between its chains, molecules, ions or lone atoms set most of its speeds. Vibrations, which are left out, would soften those forces."], "caution": "Some of these results are doubtful; see the notes after them.", "values": {"longitudinal_sound_speed_of_a_polycrystal_in_km/s": 2.74, "shear_sound_speed_of_a_polycrystal_in_km/s": 1.38, "Debye_mean_of_the_sound_speeds_in_km/s": 1.49, "highest_sound_speed_in_any_direction_in_km/s": 3.63, "lowest_sound_speed_in_any_direction_in_km/s": 0.65, "acoustic_impedance_of_a_polycrystal_in_MRayl": 15.0, "Debye_temperature_from_the_elastic_constants_in_K": 144, "least_lattice_thermal_conductivity_at_300_K_by_Cahill's_model_in_W/(m_K)": 0.32, "lattice_thermal_conductivity_at_300_K_by_Slack's_formula_in_W/(m_K)": 0.3}, "structure": {"cell": {"a": 12.128, "b": 4.09, "c": 11.698}, "sites": [["Sb", "4c", 0.0267, 0.25, 0.1693], ["Sb", "4c", 0.3539, 0.25, 0.9585], ["Se", "4c", 0.0553, 0.25, 0.6325], ["Se", "4c", 0.214, 0.25, 0.3038], ["Se", "4c", 0.3713, 0.25, 0.5522]], "relaxed_in": "rVV10", "starting_structure": "a measured one from the Crystallography Open Database"}, "notes_on_the_results": {"notes": ["Sound, from the elastic constants by VASP's rVV10: in a polycrystal 2.74 km/s lengthwise and 1.38 in shear, from a bulk modulus of 27.2 GPa, a shear modulus of 10.5 GPa and a density of 5.50 g/cm³. Its acoustic impedance is 15.0 MRayl.", "The three waves' speeds in km/s are 2.30, 1.68 and 0.65 along a; 3.63, 1.94 and 0.65 along b; 2.93, 1.94 and 1.68 along c. Over all directions they range from 0.65 to 3.63.", "Debye temperature: 144 K, from a mean speed of 1.49 km/s, which is over the single crystal's directions and weights the slowest waves most.", "Cahill's model gives 0.32 W/(m K) at 300 K for the conductivity that its lattice would have as a glass, which is roughly the least that it could have.", "Slack's formula gives 0.31 W/(m K) at 300 K, for 20 atoms in the primitive cell and a Grüneisen parameter of 1.97, which is only guessed from Poisson's ratio, 0.33. No scattering of phonons was calculated. That is under the value for a glass, so one of the two estimates has failed here."]}, "run_times": {"this_calculation": ["The learned potential PET-OMat, finite-difference Hessian to precondition DFT's relaxation, 7 runs (20 atoms): 10 to 13 s each on 4 vCPUs (AMD EPYC), summing to 82 s.", "VASP, rVV10 relaxation in a fixed cell for the elastic constants, 7 runs (20 atoms, 90 k-points): from 7.3 min (2 steps) to 28 min (5 steps) on 32 vCPUs, summing to 2.4 h.", "VASP, rVV10 single point for the elastic constants (20 atoms, 90 k-points): 5.1 min on 32 vCPUs (Intel Xeon).", "Together these used 79 vCPU-hours."]}}